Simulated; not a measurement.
{"formula": "C8H12Cd2O11", "space_group": "P-1", "property": "refractive index and optical absorption", "method": {"name": "r²SCAN+rVV10 by independent particles, moved to HSE06's gap, without excitons, local fields, phonons or spin–orbit coupling", "program": "dft", "known_error": "In our tests on 54 crystals with direct gaps over 1.2 eV, it missed the refractive index measured below the gap by 3% on average, while Abbe numbers were about a quarter too high, and absorption near the edge was often only half the measured."}, "notes": ["Local fields, which are strong in a molecule or a molecular ion, would lower the index most along its bonds, and can halve the birefringence, though they hardly changed a carbonate's.", "The onsets share the error of HSE06's gap. In our tests on 19 crystals other than halides to which it gave over 6 eV, HSE06 missed the measured gap, mostly an edge of absorption, by 0.65 eV on average, and was usually too narrow.", "Coordinates of k are in the reciprocal axes of the conventional cell.", "The remaining notes are on the crystal's structure and ground state.", "The gap in r²SCAN+rVV10 is typically 20 to 30% too narrow, by our tests."], "values": {"refractive_index_at_long_wavelengths": 1.65, "electronic_permittivity": 2.72, "refractive_index_at_589_nm": 1.67, "refractive_index_at_589_nm_by_polarisation": {"at 29° from c": 1.59, "at 35° from b": 1.66, "at 14° from a": 1.75}, "birefringence_at_long_wavelengths": 0.144, "birefringence_at_589_nm": 0.152, "abbe_number": 57, "onset_of_direct_absorption_at_1_per_μm_eV": 6.35, "onset_above_band_gap_eV": 0.18, "onset_of_direct_absorption_at_10_per_μm_eV": 6.99, "direct_absorption_at_589_nm_per_μm": 0, "efficiency_of_an_ideal_solar_cell_0.5_μm_thick_by_direct_absorption_percent": 0.0}, "structure": {"cell": {"a": 7.433, "b": 7.862, "c": 11.613, "alpha": 72.68, "beta": 86.64, "gamma": 66.64}, "sites": [["Cd", "2i", 0.0111, 0.3211, 0.2672], ["Cd", "2i", 0.39, 0.8555, 0.7409], ["H", "2i", 0.0209, 0.1361, 0.6412], ["H", "2i", 0.0821, 0.1252, 0.9033], ["H", "2i", 0.1268, 0.2803, 0.6142], ["H", "2i", 0.2217, 0.3459, 0.9348], ["H", "2i", 0.234, 0.8522, 0.1663], ["H", "2i", 0.3401, 0.8088, 0.0312], ["H", "2i", 0.3661, 0.4394, 0.8662], ["H", "2i", 0.3474, 0.5734, 0.395], ["H", "2i", 0.3935, 0.0654, 0.1037], ["H", "2i", 0.4113, 0.13, 0.8619], ["H", "2i", 0.4308, 0.2576, 0.6536], ["H", "2i", 0.431, 0.2335, 0.5086], ["C", "2i", 0.0102, 0.8053, 0.9329], ["C", "2i", 0.0252, 0.8911, 0.0308], ["C", "2i", 0.2308, 0.7889, 0.0944], ["C", "2i", 0.2575, 0.634, 0.5602], ["C", "2i", 0.2806, 0.5756, 0.1567], ["C", "2i", 0.3127, 0.959, 0.3777], ["C", "2i", 0.4117, 0.5957, 0.4689], ["C", "2i", 0.4776, 0.7627, 0.4226], ["O", "2i", 0.1338, 0.2398, 0.0747], ["O", "2i", 0.1281, 0.566, 0.5691], ["O", "2i", 0.146, 0.5341, 0.2099], ["O", "2i", 0.1398, 0.7855, 0.8573], ["O", "2i", 0.1426, 0.9749, 0.3557], ["O", "2i", 0.1404, 0.1498, 0.6592], ["O", "2i", 0.2762, 0.3794, 0.8562], ["O", "2i", 0.2663, 0.7296, 0.6286], ["O", "2i", 0.3492, 0.1102, 0.3584], ["O", "2i", 0.4553, 0.4575, 0.1526], ["O", "2i", 0.4671, 0.99, 0.8709]], "relaxed_in": "r²SCAN+rVV10", "starting_structure": "a measured one from the Crystallography Open Database"}, "ground_state": {"method": "r²SCAN+rVV10", "program": "dft", "energy_above_hull_meV_per_atom": 87, "magnetic_order": "none"}, "notes_on_the_results": {"notes": ["Every transition is moved up by 1.27 eV, which makes the least direct gap 6.16 eV, as in HSE06. That is also its band gap.", "The transition across r²SCAN+rVV10's least direct gap, at a point near k = (0, 0, 0.22), is weak: its Kane energy 2|p|²/m is 0.07 eV, as a mean over polarisations. The first transition at that point whose mean Kane energy is 1 eV or more lies 1.41 eV higher.", "Some polarisation reaches 1 per μm at 6.17 eV, and at 6.54 eV all of them do, a spread of 0.37 eV. The first polarisation lies at 14° from b and the last at 43° from c, 83° apart. In between, the strongest absorption falls back to 1.7 per μm, at 6.35 eV.", "Up to 13 eV, the mean ε₂, smoothed by 0.1 eV, has a peak of 3.0 at 8.1 eV."]}, "run_times": {"this_property": ["HSE06 single point with band energies (66 atoms, 12 k-points, bands at 8 k-points): 57 s on 16 vCPUs (AMD EPYC).", "r²SCAN+rVV10 single point with independent-particle optics (66 atoms, 32 k-points, 300 bands, k·p interpolation between the k-points): 77 s on 16 vCPUs (AMD EPYC).", "r²SCAN+rVV10 single point with independent-particle optics (66 atoms, 32 k-points, 1 k-point for the optics, 103 empty bands): 53 s on 16 vCPUs (AMD EPYC).", "Together these used 50 vCPU-minutes."]}}